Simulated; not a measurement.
{"formula": "Na3BiMg2O6", "space_group": "C2/m", "property": "electric field gradients and quadrupole couplings", "method": {"name": "r²SCAN", "program": "dft", "known_error": "In our tests on 74 crystals, 83 quadrupole couplings of various elements lay typically 10% from the measured ones, and within 25% four times in five, though small ones can be far off."}, "notes": ["The gradients are for atoms at rest. Vzz is the tensor's principal value of largest size. A coupling is the size of eQVzz/h, for the isotope's tabulated quadrupole moment Q (Stone, IAEA, INDC(NDS)-0833, 2021, and for Bi arXiv:2503.19488). A site's number counts its element's sites in the structure's order. The gradients are calculated with harder PAW data than usual, which can change the gradients at elements other than Bi by about a tenth.", "Spin–orbit coupling is left out, which can move the gradients at and beside Bi. In our tests it moved some heavy elements' by next to nothing, and Bi's in Bi₂Se₃ by over half.", "The remaining notes are on the crystal's structure and ground state.", "The gap in r²SCAN is typically 20 to 30% too narrow, by our tests."], "values": {"sites": {"Na1": {"Vzz_1e21_V_per_m2": -0.87, "asymmetry": 0.5, "isotope": "23Na", "quadrupole_coupling_size_MHz": 2.19, "highest_NQR_line_MHz": 1.14}, "Na2": {"Vzz_1e21_V_per_m2": -0.85, "asymmetry": 0.24, "isotope": "23Na", "quadrupole_coupling_size_MHz": 2.13, "highest_NQR_line_MHz": 1.08}, "Bi": {"Vzz_1e21_V_per_m2": 8.89, "asymmetry": 0.14, "Vzz_axis": "at 56° to its shortest bond (to O)", "isotope": "209Bi", "quadrupole_coupling_size_MHz": 90.7, "highest_NQR_line_MHz": 15.1}, "Mg": {"Vzz_1e21_V_per_m2": 0.65, "asymmetry": 0.06, "isotope": "25Mg", "quadrupole_coupling_size_MHz": 3.15, "highest_NQR_line_MHz": 0.944}, "O1": {"Vzz_1e21_V_per_m2": 8.8, "asymmetry": 0.06, "isotope": "17O", "quadrupole_coupling_size_MHz": 5.45, "highest_NQR_line_MHz": 1.63}, "O2": {"Vzz_1e21_V_per_m2": 8.61, "asymmetry": 0.06, "isotope": "17O", "quadrupole_coupling_size_MHz": 5.33, "highest_NQR_line_MHz": 1.6}}}, "structure": {"cell": {"a": 5.426, "b": 9.402, "c": 5.7, "beta": 108.42}, "sites": [["Na", "2a", 0, 0, 0], ["Na", "4g", 0, 0.3278, 0], ["Bi", "2d", 0, 0.5, 0.5], ["Mg", "4h", 0, 0.1664, 0.5], ["O", "4i", 0.2395, 0, 0.7088], ["O", "8j", 0.2346, 0.3348, 0.7085]], "relaxed_in": "r²SCAN", "starting_structure": "a calculated one from the Materials Cloud three-dimensional crystals database, as copied in the data set Massive Atomic Diversity"}, "ground_state": {"method": "r²SCAN", "program": "dft", "energy_above_hull_meV_per_atom": 0, "magnetic_order": "none"}, "notes_on_the_results": {"notes": ["By Löwdin's projections, Bi's p orbital along the axis of Vzz holds 0.61 electrons, and the two across it 0.62 each on average. These counts move charge from anions to cations, so they compare only between sites with like neighbours, and to about 0.03 electron. In our tests an imbalance of under 0.2 electron followed the gradient poorly."]}, "run_times": {"this_property": ["r²SCAN single point with electric field gradients (12 atoms, 294 k-points, 800 eV cutoff): 35 s on 4 vCPUs (AMD EPYC).", "r²SCAN single point (12 atoms, 294 k-points): 21 s on 4 vCPUs (AMD EPYC).", "Together these used 3.7 vCPU-minutes."]}}